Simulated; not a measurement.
{"formula": "RbCuPuS3", "space_group": "Cmcm", "property": "band gap", "method": {"name": "HSE06, without phonons or spin–orbit coupling", "program": "dft", "known_error": "We have no test on such magnets, and in our tests on four magnetic dioxides of actinides HSE06 missed the measured gap by 0.3 eV on average."}, "notes": ["The least direct gap is taken within one spin.", "HSE06's band edges were sought on its k-mesh, at points where the ground state's bands lie at or near their edges, and where its own levels pointed to a narrower gap. So a place that symmetry doesn't fix is usually taken from those bands, and is only rough.", "Spin–orbit coupling, which is left out, splits a partly filled f shell, and may change this gap markedly.", "Coordinates of k are in the reciprocal axes of the conventional cell.", "The remaining notes are on the crystal's structure and ground state.", "A partly filled 5f shell has several states in r²SCAN, and a calculation can end in one that is up to 0.1 eV per atom above the lowest, with another gap and another ranking of the magnetic orders.", "r²SCAN puts the filled 5f levels of plutonium too high and the empty ones too low, so the real gap may be much wider than r²SCAN's.", "r²SCAN+rVV10 can choose the wrong magnetic order, or give one to a crystal that really has none."], "caution": "The crystal's structure or ground state is in some doubt; see the notes after the results.", "structure": {"cell": {"a": 3.985, "b": 14.242, "c": 10.271}, "sites": [["Rb", "4c", 0, 0.2587, 0.25], ["Cu", "4c", 0, 0.5359, 0.25], ["Pu", "4a", 0, 0, 0], ["S", "4c", 0, 0.9439, 0.25], ["S", "8f", 0, 0.3801, 0.5605]], "relaxed_in": "r²SCAN+rVV10", "starting_structure": "a calculated one from the Alexandria database"}, "values": {"band_gap_eV": 1.29, "gap_type": "indirect", "valence_top_at": "zone-boundary point k = (0, 1, 0)", "conduction_bottom_at": "near k = (0.33, 0, 0)", "least_direct_gap_eV": 1.56, "least_direct_gap_at": "zone-boundary point k = (0.5, 0.5, 0)", "band_gap_with_spin_orbit_eV": null}, "ground_state": {"method": "r²SCAN+rVV10", "program": "dft", "energy_above_hull_meV_per_atom": 0, "band_gap_eV": 0.26, "band_gap_with_spin_orbit_eV": 0.22, "magnetic_order": "ferromagnetic", "kind_of_order_is_decided_in_this_method": false}, "notes_on_the_results": {"notes": ["Both edges belong to the majority spin.", "HSE06 with spin–orbit coupling isn't set up here for magnets. The change that the coupling makes in r²SCAN+rVV10 would leave a gap of 1.25 eV, but what it does to this partly filled shell there needn't hold in HSE06.", "The remaining notes are on the crystal's structure and ground state.", "The ground state's moments on plutonium are the spins alone, without the orbital moments that spin–orbit coupling brings. The real moments on plutonium, and their order, may be quite different, or they may vanish.", "The magnetic order is undecided, since the lowest states are too close to rank with confidence."]}, "run_times": {"this_property": ["HSE06 single point with band energies, 2 runs (12 atoms, 24 k-points, bands at 4 k-points, spin-polarised): 5.0 to 6.9 min each on 16 vCPUs (Intel Xeon).", "PBEsol+U single point, 3 runs (12 atoms, 10 k-points, spin-polarised): 21 to 81 s each on 4 vCPUs (Intel Xeon), summing to 2.2 min.", "PBEsol+U search for the lowest filling of the orbitals (12 atoms, 10 k-points, spin-polarised, light settings): 2.5 min on 4 vCPUs (Intel Xeon).", "Together these used 3.5 vCPU-hours."]}}